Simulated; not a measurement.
{"formula": "K2SrCaF6", "space_group": "P2_1/c", "property": "electric field gradients and quadrupole couplings", "method": {"name": "r²SCAN", "program": "dft", "known_error": "In our tests on 74 crystals, 83 quadrupole couplings of various elements lay typically 10% from the measured ones, and within 25% four times in five, though small ones can be far off."}, "notes": ["The gradients are for atoms at rest. Vzz is the tensor's principal value of largest size. A coupling is the size of eQVzz/h, for the isotope's tabulated quadrupole moment Q (Stone, IAEA, INDC(NDS)-0833, 2021). A site's number counts its element's sites in the structure's order.", "The remaining notes are on the crystal's structure and ground state.", "The gap of a halide in r²SCAN is typically 25 to 35% too narrow, by our tests."], "values": {"sites": {"K": {"Vzz_1e21_V_per_m2": -1.39, "asymmetry": 0.56, "Vzz_axis": "at 64° to its shortest bond (to F)", "isotope": "39K", "quadrupole_coupling_size_MHz": 2.03, "highest_NQR_line_MHz": 1.07}, "Sr": {"Vzz_1e21_V_per_m2": 1.81, "asymmetry": 0.46, "isotope": "87Sr", "quadrupole_coupling_size_MHz": 13.3, "highest_NQR_line_MHz": 2.18}, "Ca": {"Vzz_1e21_V_per_m2": 0.64, "asymmetry": 0.39, "isotope": "43Ca", "quadrupole_coupling_size_MHz": 0.634, "highest_NQR_line_MHz": 0.134}, "F1": {"Vzz_1e21_V_per_m2": 0.58, "asymmetry": 0.09}, "F2": {"Vzz_1e21_V_per_m2": -0.59, "asymmetry": 0.3}, "F3": {"Vzz_1e21_V_per_m2": -0.63, "asymmetry": 0.4}}}, "structure": {"cell": {"a": 6.228, "b": 6.412, "c": 10.812, "beta": 124.92}, "sites": [["K", "4e", 0.2662, 0.0507, 0.7499], ["Sr", "2a", 0, 0, 0], ["Ca", "2d", 0.5, 0, 0.5], ["F", "4e", 0.1547, 0.0434, 0.259], ["F", "4e", 0.2673, 0.6987, 0.0546], ["F", "4e", 0.3629, 0.2144, 0.058]], "relaxed_in": "r²SCAN", "starting_structure": "a calculated one from the Alexandria database"}, "ground_state": {"method": "r²SCAN", "program": "dft", "energy_above_hull_meV_per_atom": 35, "magnetic_order": "none"}, "run_times": {"this_property": ["r²SCAN single point with electric field gradients (20 atoms, 120 k-points): 13 s on 16 vCPUs (Intel Xeon)."]}}